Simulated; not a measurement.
{"formula": "C10H22I2N10NiS2", "space_group": "P-1", "property": "effective masses", "method": {"name": "r²SCAN+rVV10 without spin–orbit coupling or phonons, as the bare bands' conductivity masses, averaged over each edge's carriers at 300 K", "program": "The DFT code and BoltzTraP2 26.3.1"}, "notes": ["A carrier's mass is the harmonic mean over directions.", "The distance to the next band is the least at one k-point, among the states within 0.1 eV of the edge.", "A density-of-states mass is that of one band with both spins which would hold as many carriers.", "Spin–orbit coupling on its heavy atoms can change the masses markedly.", "The moments are held in their order, which a real crystal may have lost at 300 K. Another order, even of nearly the same energy, can halve or double a heavy mass.", "Values are capped at 50 mₑ. A heavier mass is only rough, and the interpolation's noise can make it far too light.", "Coordinates of k are in the reciprocal axes of the conventional cell.", "The remaining notes are on the crystal's structure and ground state.", "Without a U, the gap in r²SCAN+rVV10 of a compound with moments on an open d shell can be several times too narrow.", "r²SCAN+rVV10 can choose the wrong magnetic order, or give one to a crystal that really has none."], "caution": "Some of these results are doubtful; see the notes after them.", "structure": {"cell": {"a": 7.746, "b": 8.779, "c": 8.465, "alpha": 104.08, "beta": 91.18, "gamma": 111.09}, "sites": [["Ni", "1a", 0, 0, 0], ["C", "2i", 0.1452, 0.1672, 0.3737], ["C", "2i", 0.2484, 0.5664, 0.703], ["C", "2i", 0.2311, 0.1399, 0.5054], ["C", "2i", 0.2403, 0.9824, 0.4454], ["C", "2i", 0.2728, 0.8919, 0.8518], ["N", "2i", 0.1044, 0.0354, 0.2413], ["N", "2i", 0.1208, 0.8284, 0.9136], ["N", "2i", 0.1634, 0.9249, 0.2881], ["N", "2i", 0.2634, 0.1632, 0.963], ["N", "2i", 0.3479, 0.0607, 0.8678], ["H", "2i", 0.0656, 0.7, 0.8898], ["H", "2i", 0.1141, 0.5416, 0.6379], ["H", "2i", 0.1135, 0.2754, 0.3659], ["H", "2i", 0.1563, 0.8155, 0.2069], ["H", "2i", 0.2318, 0.5321, 0.819], ["H", "2i", 0.2605, 0.2514, 0.9051], ["H", "2i", 0.2853, 0.2245, 0.6259], ["H", "2i", 0.2958, 0.9078, 0.4997], ["H", "2i", 0.3209, 0.496, 0.6263], ["H", "2i", 0.3454, 0.2297, 0.0724], ["H", "2i", 0.4747, 0.1211, 0.8338], ["S", "2i", 0.4012, 0.7843, 0.7363], ["I", "2i", 0.2949, 0.5727, 0.189]], "relaxed_in": "r²SCAN+rVV10", "starting_structure": "a measured one from the Crystallography Open Database"}, "values": {"electron_mass_mₑ": "over 50", "electron_masses_by_direction_mₑ": {"at 9° from a": 40, "at 12° from b": "over 50", "at 2° from the normal to the ab plane": "over 50"}, "electron_density_of_states_mass_mₑ": 11, "effective_density_of_conduction_states_at_300_K_per_cm3": 9.8e+20, "conduction_bottom_at": "zone-boundary point k = (0, 0.5, 0)", "distance_to_the_next_conduction_band_of_its_spin_eV": 0.07, "distance_to_the_conduction_bottom_of_the_other_spin_eV": 0.56, "hole_mass_mₑ": 29, "hole_masses_by_direction_mₑ": {"at 14° from the normal to the bc plane": 15, "at 21° from [1−1−1]": 47, "at 14° from c": "over 50"}, "hole_density_of_states_mass_mₑ": 8.5, "effective_density_of_valence_states_at_300_K_per_cm3": 6.2e+20, "valence_top_at": "zone-boundary point k = (0.5, −0.5, 0)", "distance_to_the_next_valence_band_of_its_spin_eV": 0.18, "distance_to_the_valence_top_of_the_other_spin_eV": 0.25}, "ground_state": {"method": "r²SCAN+rVV10", "program": "dft", "energy_above_hull_meV_per_atom": 206, "magnetic_order": "ferromagnetic", "kind_of_order_is_decided_in_this_method": false}, "notes_on_the_results": {"notes": ["Electrons, whose edge lies at the zone-boundary point k = (0, 0.5, 0): 39.6 mₑ at 9° from a, 150 at 12° from b and 650 at 2° from the normal to the ab plane, with a harmonic mean of 90. Their density-of-states mass, that of one band with both spins which would hold as many carriers as all their valleys do, is 11.5 mₑ. At the edge's own wavevector, the next band of its spin lies 0.10 eV higher. Among the states within 0.1 eV of the edge, that vertical distance falls to about 0.07 eV. The other spin's edge lies about 0.56 eV higher.", "Holes, whose edge lies at the zone-boundary point k = (0.5, −0.5, 0): 15.1 mₑ at 14° from the normal to the bc plane, 46.7 at 21° from [1−1−1] and 66 at 14° from c, with a harmonic mean of 29.2. Their density-of-states mass, that of one band with both spins which would hold as many carriers as all their valleys do, is 8.51 mₑ. At the edge's own wavevector, the next band of its spin lies 0.23 eV lower. Among the states within 0.1 eV of the edge, that vertical distance falls to about 0.18 eV. The other spin's edge lies about 0.25 eV lower.", "HSE06 puts the conduction bottom at Γ, so the electrons' masses may differ from these.", "The remaining notes are on the crystal's structure and ground state.", "Its volume ends 6% smaller than in the measured structure from which it began. The calculation leaves out thermal and zero-point expansion.", "The magnetic order is undecided, since the lowest states are too close to rank with confidence. The spins lie 7.7 Å or more apart and hardly couple, so they would be paramagnetic at all but the lowest temperatures."], "on_the_method": {"known_error": "We have no test on magnets or on crystals of molecules or on bands as narrow as its electrons' and holes', whose masses depend strongly on the functional, and whose real carriers often hop as small polarons."}}, "run_times": {"this_property": ["r²SCAN+rVV10 single point with band energies, 5 runs (47 atoms, 96 k-points, spin-polarised): from 59 s (bands at 2 k-points) to 5.2 min (bands at 320 k-points) on 16 vCPUs, summing to 10 min.", "BoltzTraP2, band interpolation and Boltzmann transport (47 atoms, 11 bands, 75 irreducible k-points): 4 s on 4 vCPUs (Intel Xeon).", "Together these used 2.8 vCPU-hours."]}}